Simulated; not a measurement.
{"material": "monolayer ZrS₃ on AuAl₂(111)", "family": "contacts to monolayer semiconductors", "design": {"channel": "ZrS3", "contact": "AuAl2", "face": null}, "system": "monolayer ZrS₃ on AuAl₂(111)", "channel": "ZrS₃", "contact": "AuAl₂", "contact_structure": "fluorite", "contact_face": "(111)", "method": "One unstrained sheet on a slab of the contact, relaxed in r²SCAN+rVV10 by our DFT code, with 0.1 eV of Gaussian smearing, from a structure that the learned potential PET-MAD had chosen and relaxed. The Fermi level and the electrostatic potential are from r²SCAN+rVV10 single points in our DFT code. The work of separation is from r²SCAN+rVV10 single points on the whole and its two parts, in our DFT code. The free sheet's HSE06 band edges, from our DFT code, with corrections for spin–orbit coupling and the k-mesh from r²SCAN+rVV10 in VASP 6.6.1 (our patched build), are placed by the electrostatic potential at the sheet's innermost atoms. The values are the cells' weighted mean. The sheet can shift the work function even of this contact's underside, so that is taken from a single point on each bare slab, with the contact's atoms left in place, in r²SCAN+rVV10 in our DFT code. The change in the vacuum level is counted from that bare underside too, so it includes any change that the sheet makes by moving the contact's top atoms.", "check_against_measurements": {"summary": "Against published spectra of 18 monolayers on clean conductors (such as those of Bruix et al.), hole barriers were 0.20 eV off (root mean square, and 0.64 at worst), and the change from one channel to another 0.13 eV off, while three monolayer transistors' electron barriers (Xing et al. and Liu et al.) were 0.16 to 0.63 eV under the calculated ones. The change from one contact to another is much less sure: in those spectra it was 0.23 eV off, no better than predicting no change (0.20), and in devices, mostly of thicker flakes that were calculated as one sheet, it was 0.34 eV off against 0.42, a gain that rests on one laboratory's series, with only 5 of 14 large calculated changes measured at half their size or more. One more measured contact gave no result, as its relaxation didn't settle. A later comparison, with one spectrum each of MoSSe, WSSe, PtTe₂, phosphorene, arsenene and PbI₂ (such as that of Sakano et al.), was worse: their hole barriers were 0.38 eV off (0.73 for phosphorene), and a change of channel 0.41 eV, against 0.73 for predicting none. Beyond those, only the dichalcogenides of Mo and W, PtSe₂, InSe and GaSe were compared. The other properties, the metallic compounds and most of the other contacts weren't.", "properties": {"electron barrier": {"bar": "missed, with an error of 0.23 eV in a change of contact in spectra, against 0.20 for predicting no change, though it met the bar in devices and, over all the spectra, for a change of channel", "least_change_taken_as_resolved": "0.45 eV"}, "hole barrier": {"bar": "missed, with an error of 0.23 eV in a change of contact in spectra, against 0.20 for predicting no change, though it met the bar in devices and, over all the spectra, for a change of channel", "least_change_taken_as_resolved": "0.45 eV"}}, "failed": {"a barrier's change between two contacts, against spectra": "an error in a change of 0.23 eV, against a bar of 0.40 and 0.20 for predicting no change, though it beat that against devices"}}, "limits": "This is an ideal, clean and static contact to an undoped sheet, unlike a metal that is evaporated straight onto one. The free sheet's edges are moved rigidly, which leaves out the contact's screening of the gap and the mixing of their states. Barriers read from transistors can be far lower. Only pure Fe, Co and Ni have spin, and no charge density wave is looked for, though a contact's free top layer can relax into one. A thin slab's work function and the change in its vacuum level swing with its thickness, and the sheet can settle differently on each slab. Here the two slabs' changes are 0.04 eV apart (0.9% of the work function).", "caution": "Some of these results are doubtful; see the notes after them.", "definitions": "The electron barrier is the sheet's conduction edge less the Fermi level, and the hole barrier the Fermi level less its valence edge. The spacing is between the two facing planes of atoms. The work of separation parts the two without letting either relax.", "free_sheet": {"structure": "ZrSe₃ type", "lattice_A": [3.635, 5.155], "ionisation_energy_eV": 6.634, "electron_affinity_eV": 4.61}, "values": {"electron_barrier_eV": 0.339, "hole_barrier_eV": 1.685, "work_function_of_slab_underside_eV": 4.349, "vacuum_level_change_on_adding_sheet_eV": 0.657, "rigid_work_of_separation_J_per_m2": 2.152, "spacing_between_outer_planes_A": 2.149}, "cells": [{"contact_thickness": "9 planes", "contact_strains": [-0.0101, -0.0273], "area_A2": 74.94, "weight": 0.5, "values": {"electron_barrier_eV": 0.331, "hole_barrier_eV": 1.693, "work_function_of_slab_underside_eV": 4.361, "vacuum_level_change_on_adding_sheet_eV": 0.638, "rigid_work_of_separation_J_per_m2": 2.174, "spacing_between_outer_planes_A": 2.148}, "largest_force_eV_per_A": 0.015, "structure_from_learned_potential": {"cell_A": [[-7.269, 0.0, 0.0], [-3.635, -10.31, 0.0], [0.0, 0.0, 30.782]], "symbols": ["Zr", "Zr", "S", "S", "S", "S", "S", "S", "Zr", "Zr", "S", "S", "S", "S", "S", "S", "Zr", "Zr", "S", "S", "S", "S", "S", "S", "Zr", "Zr", "S", "S", "S", "S", "S", "S", "Al", "Al", "Al", "Al", "Al", "Au", "Au", "Au", "Au", "Au", "Al", "Al", "Al", "Al", "Al", "Al", "Al", "Al", "Al", "Al", "Au", "Au", "Au", "Au", "Au", "Al", "Al", "Al", "Al", "Al", "Al", "Al", "Al", "Al", "Al", "Au", "Au", "Au", "Au", "Au", "Al", "Al", "Al", "Al", "Al"], "positions_A": [[-14.409, -5.182, 22.119], [-12.573, -2.538, 19.32], [-14.411, -3.772, 17.878], [-12.593, -4.154, 23.69], [-14.394, -1.141, 17.919], [-12.59, -1.069, 23.782], [-14.4, -2.599, 21.186], [-12.582, -0.027, 20.374], [-10.774, -5.188, 22.118], [-8.957, -2.535, 19.328], [-10.764, -3.681, 17.736], [-8.961, -4.152, 23.69], [-10.762, -1.105, 17.934], [-8.949, -1.069, 23.781], [-10.77, -2.597, 21.192], [-8.956, -0.028, 20.374], [-10.77, -0.032, 22.226], [-8.96, 2.483, 19.334], [-10.765, 1.066, 17.932], [-8.95, 1.003, 23.779], [-10.767, 3.637, 17.751], [-8.958, 4.089, 23.69], [-10.772, 2.538, 21.198], [-8.958, 5.126, 20.256], [-7.134, -0.033, 22.215], [-5.307, 2.487, 19.325], [-7.131, 1.084, 17.924], [-5.322, 1.003, 23.781], [-7.146, 3.716, 17.885], [-5.323, 4.09, 23.691], [-7.132, 2.538, 21.191], [-5.323, 5.128, 20.256], [-7.248, -4.081, 15.621], [-3.538, -2.127, 15.821], [0.076, -0.001, 15.745], [-7.172, -8.19, 15.824], [-3.608, -6.232, 15.632], [-4.85, -8.27, 14.697], [-8.463, -6.182, 14.716], [-4.828, -4.132, 14.716], [-1.215, -2.038, 14.699], [-8.462, -10.311, 14.735], [-6.058, -6.186, 13.897], [-2.423, -4.124, 13.897], [-6.058, -2.062, 13.897], [-2.423, 0.0, 13.897], [-9.692, -8.248, 13.897], [-1.212, -2.062, 12.142], [-8.481, -10.31, 12.142], [-4.846, -8.248, 12.142], [-8.481, -6.186, 12.142], [-4.846, -4.124, 12.142], [-6.058, -6.186, 11.251], [-2.423, -4.124, 11.251], [-6.058, -2.062, 11.251], [-2.423, 0.0, 11.251], [-9.692, -8.248, 11.251], [-7.269, -4.124, 10.291], [-3.635, -2.062, 10.291], [0.0, 0.0, 10.291], [-7.269, -8.248, 10.291], [-3.635, -6.186, 10.291], [-2.423, 0.0, 8.646], [-9.692, -8.248, 8.646], [-6.058, -6.186, 8.646], [-2.423, -4.124, 8.646], [-6.058, -2.062, 8.646], [-7.269, -4.124, 7.652], [-3.635, -2.062, 7.652], [0.0, 0.0, 7.652], [-7.269, -8.248, 7.652], [-3.635, -6.186, 7.652], [-1.212, -2.062, 7.0], [-8.481, -10.31, 7.0], [-4.846, -8.248, 7.0], [-8.481, -6.186, 7.0], [-4.846, -4.124, 7.0]]}, "structure_after_dft": {"cell_A": [[-7.269, 0.0, 0.0], [-3.635, -10.31, 0.0], [0.0, 0.0, 30.782]], "symbols": ["Zr", "Zr", "S", "S", "S", "S", "S", "S", "Zr", "Zr", "S", "S", "S", "S", "S", "S", "Zr", "Zr", "S", "S", "S", "S", "S", "S", "Zr", "Zr", "S", "S", "S", "S", "S", "S", "Al", "Al", "Al", "Al", "Al", "Au", "Au", "Au", "Au", "Au", "Al", "Al", "Al", "Al", "Al", "Al", "Al", "Al", "Al", "Al", "Au", "Au", "Au", "Au", "Au", "Al", "Al", "Al", "Al", "Al", "Al", "Al", "Al", "Al", "Al", "Au", "Au", "Au", "Au", "Au", "Al", "Al", "Al", "Al", "Al"], "positions_A": [[-14.471, -5.17, 21.993], [-12.638, -2.532, 19.224], [-14.467, -3.76, 17.815], [-12.653, -4.14, 23.567], [-14.462, -1.123, 17.853], [-12.652, -1.061, 23.669], [-14.474, -2.585, 21.1], [-12.651, -0.021, 20.267], [-10.837, -5.182, 21.993], [-9.029, -2.529, 19.212], [-10.855, -3.661, 17.652], [-9.02, -4.144, 23.57], [-10.834, -1.098, 17.878], [-9.015, -1.061, 23.669], [-10.832, -2.586, 21.107], [-9.019, -0.021, 20.261], [-10.834, -0.022, 22.113], [-9.029, 2.489, 19.214], [-10.834, 1.065, 17.875], [-9.015, 1.016, 23.67], [-10.856, 3.627, 17.658], [-9.02, 4.1, 23.57], [-10.833, 2.544, 21.108], [-9.02, 5.132, 20.145], [-7.2, -0.022, 22.108], [-5.369, 2.492, 19.224], [-7.193, 1.076, 17.855], [-5.383, 1.016, 23.67], [-7.198, 3.717, 17.814], [-5.384, 4.096, 23.566], [-7.205, 2.542, 21.1], [-5.386, 5.135, 20.145], [-7.253, -4.087, 15.57], [-3.579, -2.102, 15.74], [0.043, 0.002, 15.632], [-7.215, -8.213, 15.741], [-3.617, -6.222, 15.575], [-4.859, -8.26, 14.71], [-8.473, -6.184, 14.732], [-4.838, -4.128, 14.731], [-1.224, -2.047, 14.711], [-8.469, -10.311, 14.742], [-6.058, -6.186, 13.996], [-2.423, -4.124, 13.996], [-6.058, -2.062, 13.996], [-2.423, 0.0, 13.996], [-9.692, -8.248, 13.996], [-1.212, -2.062, 12.137], [-8.481, -10.31, 12.137], [-4.846, -8.248, 12.137], [-8.481, -6.186, 12.137], [-4.846, -4.124, 12.137], [-6.058, -6.186, 11.384], [-2.423, -4.124, 11.384], [-6.058, -2.062, 11.384], [-2.423, 0.0, 11.384], [-9.692, -8.248, 11.384], [-7.269, -4.124, 10.434], [-3.635, -2.062, 10.434], [0.0, 0.0, 10.434], [-7.269, -8.248, 10.434], [-3.635, -6.186, 10.434], [-2.423, 0.0, 8.73], [-9.692, -8.248, 8.73], [-6.058, -6.186, 8.73], [-2.423, -4.124, 8.73], [-6.058, -2.062, 8.73], [-7.269, -4.124, 7.846], [-3.635, -2.062, 7.846], [0.0, 0.0, 7.846], [-7.269, -8.248, 7.846], [-3.635, -6.186, 7.846], [-1.212, -2.062, 7.09], [-8.481, -10.31, 7.09], [-4.846, -8.248, 7.09], [-8.481, -6.186, 7.09], [-4.846, -4.124, 7.09]]}}, {"contact_thickness": "12 planes", "contact_strains": [-0.0101, -0.0273], "area_A2": 74.94, "weight": 0.5, "values": {"electron_barrier_eV": 0.347, "hole_barrier_eV": 1.677, "work_function_of_slab_underside_eV": 4.337, "vacuum_level_change_on_adding_sheet_eV": 0.677, "rigid_work_of_separation_J_per_m2": 2.129, "spacing_between_outer_planes_A": 2.15}, "largest_force_eV_per_A": 0.02, "structure_from_learned_potential": {"cell_A": [[-7.269, 0.0, 0.0], [-3.635, -10.31, 0.0], [0.0, 0.0, 34.321]], "symbols": ["Zr", "Zr", "S", "S", "S", "S", "S", "S", "Zr", "Zr", "S", "S", "S", "S", "S", "S", "Zr", "Zr", "S", "S", "S", "S", "S", "S", "Zr", "Zr", "S", "S", "S", "S", "S", "S", "Al", "Al", "Al", "Al", "Al", "Au", "Au", "Au", "Au", "Au", "Al", "Al", "Al", "Al", "Al", "Al", "Al", "Al", "Al", "Al", "Au", "Au", "Au", "Au", "Au", "Al", "Al", "Al", "Al", "Al", "Al", "Al", "Al", "Al", "Al", "Au", "Au", "Au", "Au", "Au", "Al", "Al", "Al", "Al", "Al", "Al", "Al", "Al", "Al", "Al", "Au", "Au", "Au", "Au", "Au", "Al", "Al", "Al", "Al", "Al"], "positions_A": [[-14.41, -5.167, 25.658], [-12.578, -2.525, 22.86], [-14.416, -3.76, 21.419], [-12.593, -4.14, 27.23], [-14.399, -1.127, 21.459], [-12.591, -1.053, 27.321], [-14.403, -2.584, 24.727], [-12.587, -0.013, 23.913], [-10.775, -5.173, 25.657], [-8.961, -2.523, 22.868], [-10.771, -3.671, 21.276], [-8.96, -4.138, 27.228], [-10.766, -1.093, 21.476], [-8.952, -1.052, 27.319], [-10.774, -2.583, 24.732], [-8.957, -0.014, 23.913], [-10.772, -0.016, 25.762], [-8.965, 2.496, 22.872], [-10.77, 1.078, 21.473], [-8.953, 1.02, 27.317], [-10.774, 3.647, 21.286], [-8.959, 4.102, 27.227], [-10.777, 2.553, 24.735], [-8.959, 5.141, 23.794], [-7.136, -0.017, 25.755], [-5.312, 2.499, 22.863], [-7.136, 1.098, 21.462], [-5.323, 1.02, 27.319], [-7.15, 3.728, 21.423], [-5.323, 4.104, 27.229], [-7.136, 2.553, 24.73], [-5.325, 5.142, 23.794], [-7.248, -4.079, 19.163], [-3.538, -2.125, 19.366], [0.077, -0.0, 19.284], [-7.173, -8.188, 19.363], [-3.611, -6.229, 19.168], [-4.85, -8.27, 18.239], [-8.464, -6.18, 18.259], [-4.829, -4.131, 18.26], [-1.216, -2.038, 18.242], [-8.461, -10.311, 18.278], [-6.058, -6.186, 17.441], [-2.423, -4.124, 17.441], [-6.058, -2.062, 17.441], [-2.423, 0.0, 17.441], [-9.692, -8.248, 17.441], [-1.212, -2.062, 15.678], [-8.481, -10.31, 15.678], [-4.846, -8.248, 15.678], [-8.481, -6.186, 15.678], [-4.846, -4.124, 15.678], [-6.058, -6.186, 14.797], [-2.423, -4.124, 14.797], [-6.058, -2.062, 14.797], [-2.423, 0.0, 14.797], [-9.692, -8.248, 14.797], [-7.269, -4.124, 13.854], [-3.635, -2.062, 13.854], [0.0, 0.0, 13.854], [-7.269, -8.248, 13.854], [-3.635, -6.186, 13.854], [-2.423, 0.0, 12.181], [-9.692, -8.248, 12.181], [-6.058, -6.186, 12.181], [-2.423, -4.124, 12.181], [-6.058, -2.062, 12.181], [-7.269, -4.124, 11.247], [-3.635, -2.062, 11.247], [0.0, 0.0, 11.247], [-7.269, -8.248, 11.247], [-3.635, -6.186, 11.247], [-1.212, -2.062, 10.295], [-8.481, -10.31, 10.295], [-4.846, -8.248, 10.295], [-8.481, -6.186, 10.295], [-4.846, -4.124, 10.295], [-7.269, -8.248, 8.649], [-3.635, -6.186, 8.649], [-7.269, -4.124, 8.649], [-3.635, -2.062, 8.649], [0.0, 0.0, 8.649], [-1.212, -2.062, 7.651], [-8.481, -10.31, 7.651], [-4.846, -8.248, 7.651], [-8.481, -6.186, 7.651], [-4.846, -4.124, 7.651], [-2.423, 0.0, 7.0], [-9.692, -8.248, 7.0], [-6.058, -6.186, 7.0], [-2.423, -4.124, 7.0], [-6.058, -2.062, 7.0]]}, "structure_after_dft": {"cell_A": [[-7.269, 0.0, 0.0], [-3.635, -10.31, 0.0], [0.0, 0.0, 34.321]], "symbols": ["Zr", "Zr", "S", "S", "S", "S", "S", "S", "Zr", "Zr", "S", "S", "S", "S", "S", "S", "Zr", "Zr", "S", "S", "S", "S", "S", "S", "Zr", "Zr", "S", "S", "S", "S", "S", "S", "Al", "Al", "Al", "Al", "Al", "Au", "Au", "Au", "Au", "Au", "Al", "Al", "Al", "Al", "Al", "Al", "Al", "Al", "Al", "Al", "Au", "Au", "Au", "Au", "Au", "Al", "Al", "Al", "Al", "Al", "Al", "Al", "Al", "Al", "Al", "Au", "Au", "Au", "Au", "Au", "Al", "Al", "Al", "Al", "Al", "Al", "Al", "Al", "Al", "Al", "Au", "Au", "Au", "Au", "Au", "Al", "Al", "Al", "Al", "Al"], "positions_A": [[-14.435, -5.162, 25.556], [-12.601, -2.524, 22.785], [-14.435, -3.747, 21.376], [-12.616, -4.132, 27.13], [-14.424, -1.113, 21.42], [-12.616, -1.053, 27.234], [-14.438, -2.576, 24.664], [-12.613, -0.012, 23.833], [-10.8, -5.173, 25.556], [-8.992, -2.518, 22.775], [-10.815, -3.655, 21.223], [-8.984, -4.135, 27.134], [-10.801, -1.091, 21.439], [-8.978, -1.053, 27.234], [-10.797, -2.577, 24.67], [-8.982, -0.012, 23.827], [-10.797, -0.013, 25.677], [-8.992, 2.496, 22.776], [-10.802, 1.074, 21.438], [-8.978, 1.024, 27.235], [-10.818, 3.637, 21.226], [-8.984, 4.108, 27.133], [-10.797, 2.552, 24.671], [-8.983, 5.141, 23.709], [-7.162, -0.014, 25.672], [-5.333, 2.502, 22.787], [-7.155, 1.088, 21.421], [-5.346, 1.024, 27.235], [-7.166, 3.723, 21.375], [-5.347, 4.105, 27.13], [-7.169, 2.551, 24.664], [-5.349, 5.144, 23.709], [-7.254, -4.082, 19.128], [-3.557, -2.11, 19.309], [0.045, 0.001, 19.196], [-7.191, -8.203, 19.308], [-3.617, -6.224, 19.131], [-4.858, -8.26, 18.229], [-8.475, -6.183, 18.252], [-4.841, -4.124, 18.25], [-1.224, -2.047, 18.229], [-8.47, -10.308, 18.268], [-6.058, -6.186, 17.502], [-2.423, -4.124, 17.502], [-6.058, -2.062, 17.502], [-2.423, 0.0, 17.502], [-9.692, -8.248, 17.502], [-1.212, -2.062, 15.663], [-8.481, -10.31, 15.663], [-4.846, -8.248, 15.663], [-8.481, -6.186, 15.663], [-4.846, -4.124, 15.663], [-6.058, -6.186, 14.868], [-2.423, -4.124, 14.868], [-6.058, -2.062, 14.868], [-2.423, 0.0, 14.868], [-9.692, -8.248, 14.868], [-7.269, -4.124, 13.93], [-3.635, -2.062, 13.93], [0.0, 0.0, 13.93], [-7.269, -8.248, 13.93], [-3.635, -6.186, 13.93], [-2.423, 0.0, 12.223], [-9.692, -8.248, 12.223], [-6.058, -6.186, 12.223], [-2.423, -4.124, 12.223], [-6.058, -2.062, 12.223], [-7.269, -4.124, 11.35], [-3.635, -2.062, 11.35], [0.0, 0.0, 11.35], [-7.269, -8.248, 11.35], [-3.635, -6.186, 11.35], [-1.212, -2.062, 10.374], [-8.481, -10.31, 10.374], [-4.846, -8.248, 10.374], [-8.481, -6.186, 10.374], [-4.846, -4.124, 10.374], [-7.269, -8.248, 8.717], [-3.635, -6.186, 8.717], [-7.269, -4.124, 8.717], [-3.635, -2.062, 8.717], [0.0, 0.0, 8.717], [-1.212, -2.062, 7.768], [-8.481, -10.31, 7.768], [-4.846, -8.248, 7.768], [-8.481, -6.186, 7.768], [-4.846, -4.124, 7.768], [-2.423, 0.0, 6.968], [-9.692, -8.248, 6.968], [-6.058, -6.186, 6.968], [-2.423, -4.124, 6.968], [-6.058, -2.062, 6.968]]}}], "notes_on_the_results": {"notes": ["a bond in the sheet has changed by over 10%, so the barriers only say where the free sheet's edges would lie"]}, "run_times": ["starting structure from the learned potential PET-MAD, 2 runs (77 to 92 atoms): 81 to 106 s each on 16 vCPUs (AMD EPYC).", "r²SCAN+rVV10 relaxation in our DFT code, 2 runs (77 to 92 atoms): 270 to 356 s each on 16 vCPUs (AMD EPYC).", "r²SCAN+rVV10 single point in our DFT code, 2 runs (77 to 92 atoms): 111 to 137 s each on 60 vCPUs (AMD EPYC, Intel Xeon).", "r²SCAN+rVV10 single points on the whole and its two parts in our DFT code, 2 runs (77 to 92 atoms): 162 to 189 s each on 16 vCPUs (AMD EPYC).", "single point in r²SCAN+rVV10, in our DFT code (45 atoms): 63 s on 8 vCPUs (AMD EPYC).", "single point in r²SCAN+rVV10, in our DFT code (60 atoms): 62 s on 16 vCPUs (AMD EPYC)."]}